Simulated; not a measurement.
{"series": "cyclo[C(CH(CH3)2)CH2CH2CH(CH3)CH2CH2]* → cyclo[C(CH(CH3)2)CH2CH2CH(CH3)CH2CH]* + H*, on the clean faces of conductors", "what_changes": "the face", "about": "These values are gathered from the members' own records, and the series may have further members that aren't given here. A pair of members is compared in the methods that have both. The methods disagree on it if two put it in opposite orders, each by more than any stated margin, and it's otherwise too close to tell if one is within that margin. Signs are counted likewise. A percentage is null where the mean size is within the margin. Agreement between methods doesn't show that they're right.", "quantities": [{"quantity": "the reaction's energy, in eV", "methods_and_checks": ["Plane-wave PAW DFT. rev-vdW-DF2 made the structures and vibrations, from starts that learned potentials proposed, and r²SCAN+rVV10, optB88-vdW and RPBE are single points on those structures. optB88-vdW is close kin to rev-vdW-DF2, so their agreement shows little, and RPBE has no dispersion, so it binds large fragments too weakly. A star marks what is adsorbed. Each fragment is alone in its cell on a clean face, where a film that grows is crowded and rough. Energies are electronic, with no zero-point energy unless they say so. Against 9 binding energies of H, O and small molecules on Ru, Rh and Ir, derived from measurements, the mean absolute error was 0.33 eV (29% of the mean size) in rev-vdW-DF2, 0.49 (43%) in r²SCAN+rVV10, 0.33 (29%) in optB88-vdW and 0.29 (25%) in RPBE. In rev-vdW-DF2, all of them were too strong. RPBE's error is mostly that of NH₃ and two alkanes, which it binds too weakly or not at all. In rev-vdW-DF2, 7 differences between them of over 0.2 eV (0.61 on average) were 25% off, and 100% had the right sign. So rev-vdW-DF2 missed our pass mark (0.2 eV and 25%, with differences under 50% off and 85% right in sign). Trends between faces are barely tested. No measured case had a halogen, a precursor or a large ligand, or was on Mo or a compound."], "members": [{"member": "Ru(0001)", "rev-vdW-DF2": -0.78, "r²SCAN+rVV10": -0.84, "optB88-vdW": -0.64, "RPBE": -0.72}, {"member": "Ru(10-11)", "rev-vdW-DF2": -0.71, "r²SCAN+rVV10": -0.8, "optB88-vdW": -0.67, "RPBE": -0.39}, {"member": "Ru(10-15)", "rev-vdW-DF2": -0.71, "r²SCAN+rVV10": -0.75, "optB88-vdW": -0.69, "RPBE": -0.85}], "agreement": {"margin": 0.05, "all methods but RPBE": {"on_each_member's_sign": {"agree": 3, "disagree": 0}, "on_each_pair's_order": {"agree": 0, "disagree": 0, "too_close_to_tell": 3}}, "all methods": {"on_each_member's_sign": {"agree": 3, "disagree": 0}, "on_each_pair's_order": {"agree": 0, "disagree": 1, "too_close_to_tell": 2}}, "r²SCAN+rVV10 against rev-vdW-DF2": {"on_each_member's_sign": {"agree": 3, "disagree": 0}, "on_each_pair's_order": {"agree": 1, "disagree": 0, "too_close_to_tell": 2}, "mean_difference": -0.0633, "mean_absolute_difference_as_percent_of_the_mean_size": 8.6, "mean_absolute_difference_in_changes_between_members_as_percent_of_their_mean_size": null}, "optB88-vdW against rev-vdW-DF2": {"on_each_member's_sign": {"agree": 3, "disagree": 0}, "on_each_pair's_order": {"agree": 0, "disagree": 0, "too_close_to_tell": 3}, "mean_difference": 0.0667, "mean_absolute_difference_as_percent_of_the_mean_size": 9.1, "mean_absolute_difference_in_changes_between_members_as_percent_of_their_mean_size": null}, "RPBE against rev-vdW-DF2": {"on_each_member's_sign": {"agree": 3, "disagree": 0}, "on_each_pair's_order": {"agree": 1, "disagree": 1, "too_close_to_tell": 1}, "mean_difference": 0.08, "mean_absolute_difference_as_percent_of_the_mean_size": 23.6, "mean_absolute_difference_in_changes_between_members_as_percent_of_their_mean_size": null}}}, {"quantity": "the barrier, as the rise from the reactants to the highest of them, the top and the products, in eV", "methods_and_checks": ["Plane-wave PAW DFT. rev-vdW-DF2 made the structures and vibrations, from starts that learned potentials proposed, and r²SCAN+rVV10, optB88-vdW and RPBE are single points on those structures. optB88-vdW is close kin to rev-vdW-DF2, so their agreement shows little, and RPBE has no dispersion, so it binds large fragments too weakly. A star marks what is adsorbed. Each fragment is alone in its cell on a clean face, where a film that grows is crowded and rough. Energies are electronic, with no zero-point energy unless they say so. Against 15 barriers of small molecules on Ru, Rh, Ir and NiAl, derived from measurements (three are those of functionals that match molecular beams, one of them RPBE), the mean absolute error was 0.41 eV (46% of the mean size) in rev-vdW-DF2, 0.50 (55%) in r²SCAN+rVV10, 0.35 (39%) in optB88-vdW and 0.16 (18%) in RPBE. On average rev-vdW-DF2 put the 7 from the gas 0.56 eV (77%) too low, the 5 splittings on the surface 0.29 eV (31%) too low and the 3 recombinations 0.28 eV (22%) too high. In rev-vdW-DF2, 29 differences between them of over 0.2 eV (0.87 on average) were 58% off, and 86% had the right sign. So rev-vdW-DF2 missed our pass mark (0.2 eV and 25%, with differences under 50% off and 85% right in sign). RPBE met it. Trends between faces are barely tested. No measured case had a halogen, a precursor or a large ligand, or was on Mo or a silicide."], "members": [{"member": "Ru(0001)", "rev-vdW-DF2": 0.53, "r²SCAN+rVV10": 0.57, "optB88-vdW": 0.54, "RPBE": 0.44}, {"member": "Ru(10-11)", "rev-vdW-DF2": 0.07, "r²SCAN+rVV10": 0.08, "optB88-vdW": 0.05, "RPBE": 0.18}, {"member": "Ru(10-15)", "rev-vdW-DF2": 0.04, "r²SCAN+rVV10": 0.01, "optB88-vdW": 0.13, "RPBE": 0.06}], "agreement": {"margin": 0.05, "all methods but RPBE": {"on_each_member's_sign": {"agree": 1, "disagree": 0, "too_close_to_tell": 2}, "on_each_pair's_order": {"agree": 2, "disagree": 1}}, "all methods": {"on_each_member's_sign": {"agree": 1, "disagree": 0, "too_close_to_tell": 2}, "on_each_pair's_order": {"agree": 2, "disagree": 1}}, "r²SCAN+rVV10 against rev-vdW-DF2": {"on_each_member's_sign": {"agree": 2, "disagree": 0, "too_close_to_tell": 1}, "on_each_pair's_order": {"agree": 2, "disagree": 0, "too_close_to_tell": 1}, "mean_difference": 0.00667, "mean_absolute_difference_as_percent_of_the_mean_size": 12.5, "mean_absolute_difference_in_changes_between_members_as_percent_of_their_mean_size": 14.3}, "optB88-vdW against rev-vdW-DF2": {"on_each_member's_sign": {"agree": 1, "disagree": 0, "too_close_to_tell": 2}, "on_each_pair's_order": {"agree": 2, "disagree": 0, "too_close_to_tell": 1}, "mean_difference": 0.0267, "mean_absolute_difference_as_percent_of_the_mean_size": 18.8, "mean_absolute_difference_in_changes_between_members_as_percent_of_their_mean_size": 22.4}, "RPBE against rev-vdW-DF2": {"on_each_member's_sign": {"agree": 2, "disagree": 0, "too_close_to_tell": 1}, "on_each_pair's_order": {"agree": 2, "disagree": 0, "too_close_to_tell": 1}, "mean_difference": 0.0133, "mean_absolute_difference_as_percent_of_the_mean_size": 34.4, "mean_absolute_difference_in_changes_between_members_as_percent_of_their_mean_size": 40.8}}}]}